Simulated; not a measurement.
{"formula": "Y2Ru2Zn2C", "space_group": "C2/m", "property": "Mössbauer parameters", "of": {"nucleus": "99Ru"}, "method": {"name": "r²SCAN", "program": "dft", "known_error": "In our tests its isomer shifts missed 11 measured ones by 0.06 mm/s on average, of a range of 1.9."}, "notes": ["The parameters are for atoms at rest. Velocities are for the γ ray of 89.4 keV. The coupling is eQVzz, for the excited level's tabulated quadrupole moment Q of +231 mb (Stone, IAEA, INDC(NDS)-0833, 2021).", "The isomer shift is against Ru metal, from the density at the nucleus by a straight line that is fitted to the measured shifts of 11 sites. Four of those are complex ions, which we calculated in salts of our own choice. We haven't compared this nucleus's calculated couplings with measured ones.", "Where the asymmetry is near 1, the signs and Vzz's axis say little."], "values": {"sites": {"Ru": {"isomer_shift_mm_per_s": -0.06, "quadrupole_coupling_mm_per_s": -0.21, "Vzz_1e21_V_per_m2": -2.66, "asymmetry": 0.82, "Vzz_axis": "at 73° to its shortest bond (to C)"}}}, "structure": {"cell": {"a": 10.753, "b": 3.804, "c": 7.166, "beta": 124.4}, "sites": [["Y", "4i", 0.4321, 0, 0.7123], ["Ru", "4i", 0.1956, 0, 0.0694], ["Zn", "4i", 0.1355, 0, 0.6666], ["C", "2a", 0, 0, 0]], "relaxed_in": "r²SCAN", "starting_structure": "a calculated one from the Alexandria database"}, "ground_state": {"method": "r²SCAN", "program": "dft", "energy_above_hull_meV_per_atom": 0, "magnetic_order": "none"}, "notes_on_the_results": {"notes": ["By Löwdin's projections, Ru's d orbitals hold 7.41 electrons, and dxy + dx²−y² − (dxz + dyz)/2 − dz² is −0.24, with z along the axis of Vzz. These counts move charge from anions to cations, so they compare only between sites with like neighbours, and to about 0.03 electron. A positive imbalance makes Vzz more positive, but uneven p orbitals, which aren't counted, often outweigh it."]}, "run_times": {"this_property": ["r²SCAN single point with electric field gradients, 2 runs (7 atoms): 19 s (1,701 k-points) and 33 s (3,630 k-points) on 16 vCPUs (AMD EPYC).", "r²SCAN single point (7 atoms, 756 k-points): 14 s on 16 vCPUs (AMD EPYC).", "Together these used 18 vCPU-minutes."]}}